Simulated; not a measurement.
{"conductor": "NiAl (CsCl type)", "boundary": "Σ3 (112)[1-10] symmetric tilt boundary", "disorientation_deg": 60.0, "guest": "Ta in place of Al", "series": ["The resistance that guests add to the Σ3 (112)[1-10] symmetric tilt boundary of NiAl (CsCl type)", "The resistance that Ta adds to conductors' grain boundaries"], "method": "Landauer transmission at zero bias between two semi-infinite perfect crystals, from plane-wave PAW DFT in our DFT code, in r²SCAN, PBEsol and LAK (the meta-GGA of Lebeda, Aschebrock and Kümmel), all on one structure. The junction's potential comes from a slab of 86 atoms, with about 15 Å or more of each crystal, k-points that span 38 Å or more, a Gaussian smearing of 0.1 eV and no search for lower electronic states. Each crystal's potential comes from a bulk run of its own. The plane waves fade out smoothly around 480 eV in r²SCAN, 360 eV in PBEsol and 570 eV in LAK. The conductance per area, G, is averaged over the electrons' energies at 300 K, with the atoms at rest, and is summed over 1,020 inequivalent k-points in r²SCAN, which the program refined. With G₁ and G₂ the perfect crystals' ballistic conductances, the specific resistance is 1/G − (1/G₁ + 1/G₂)/2, a formula that takes the arriving electrons' directions to be randomised. 1 fΩ m² is 10⁻¹⁵ Ω m². Those sizes and methods are of the cell with 4.98 guests per nm². The clean boundary has the same cutoffs, in its own repeat.", "structure_found_by": "The clean boundary is flat, ordered and at 0 K. 1,011 trials on interatomic potentials, ranked by the learned potential PET-MAD, proposed its forms, at the crystal's own composition. r²SCAN relaxed the best in a periodic bicrystal, whose boundaries are about 13 Å apart, and this is the lowest that ended soundly, or the simplest that ties with it. It was then set between two perfect crystals at r²SCAN's lattice, which were held at the offset of that bicrystal's grains, and r²SCAN relaxed the 20 Å between them again, in a slab with about 7 Å or more of each. At 1.24 guests per nm², a learned potential proposed the guest's sites, r²SCAN relaxed 4 of them, and the lowest sound one was taken. Each denser cell starts from that site in a smaller repeat, with no new search, so it needn't be the lowest form at its coverage, and whether it would form wasn't calculated. Every cell was relaxed as a bicrystal with guests at one of its two boundaries, whose grains could part and slide, and then between perfect crystals as the clean one was. The guests are an ordered array, and not a random one. The dilute guest had no moment over 0.1 μB, so no cell has spin.", "tests": "On 15 ordered grain boundaries in 11 conductors, 25 Å of each crystal in the slab changed the resistance by at most 0.5%. Relaxing a region about 10 Å thicker around each of those boundaries changed its resistance by at most 2%. As a second code, SIESTA with TBtrans repeated 200 of our smaller ordered boundaries in PBEsol, on the same structures and by the same formula. Of those, 95 had a guest, and 183 were drawn at random. It gave no result on 2 more. Our DFT code's whole resistance differed from SIESTA's by a median 1.3%, and by at most 20%. In seven null tests, in which the guest was the host's own atom in a shaken supercell, the resistance came within 1.5% of the clean boundary's, and our margin for a real change is twice that. Without the refined run, what the guests add in the main method moved by a median 0.2% of the clean boundary's resistance, and by at most 3%, in 51 cells of 19 cases. A null test at copper's coherent twin was then 3.6% off, so without that run the margin is 7% at a boundary that reflects under a tenth.", "lab_check": "We found no usable measurement of what a known amount of an impurity adds to a boundary's resistance. On elemental metals' clean boundaries this method missed its lab check, as in earlier studies, since real polycrystals resisted up to several times as much.", "the_dilute_site": {"about": "In r²SCAN, PBEsol and RPBE, on r²SCAN's structures, scaled to each method's lattice, at a fixed length and at 0 K. A negative energy favours the boundary over the guest's lowest such site in the bulk. In 20 tests, twice the area moved such an energy by about 0.04 eV on average (3 to 6% of the mean size), and by 0.2 eV at most. The lab check above isn't of these energies.", "sort": "in place of Al", "distance_from_the_boundary's_plane_A": 2.35, "segregation_energy_eV": {"r²SCAN": -0.07, "PBEsol": -0.06, "RPBE": -0.06}}, "by_coverage": [{"guests_per_nm2": 1.24, "guests'_spacing_along_their_rows_and_between_those_A": [9.5, 8.5], "doubts": ["Some of these results are doubtful; see the notes after them."], "results": {"r²SCAN": {"specific_resistance_fOhm_m2": 0.479, "conductance_per_fOhm_m2": 0.6975, "perfect_crystal's_ballistic_conductance_per_fOhm_m2": 1.05, "percent_of_channels_reflected": 33.4, "program's_estimate_of_the_k_sum's_error_in_the_conductance_percent": 0.7}, "PBEsol": {"specific_resistance_fOhm_m2": 0.475, "conductance_per_fOhm_m2": 0.7009, "perfect_crystal's_ballistic_conductance_per_fOhm_m2": 1.05, "percent_of_channels_reflected": 33.3, "program's_estimate_of_the_k_sum's_error_in_the_conductance_percent": 0.7}, "LAK": {"specific_resistance_fOhm_m2": 0.482, "conductance_per_fOhm_m2": 0.6949, "perfect_crystal's_ballistic_conductance_per_fOhm_m2": 1.04, "percent_of_channels_reflected": 33.5, "program's_estimate_of_the_k_sum's_error_in_the_conductance_percent": 0.7}}, "clean_boundary's_specific_resistance_fOhm_m2": {"r²SCAN": 0.291, "PBEsol": 0.281, "LAK": 0.306}, "added_resistance_fOhm_m2": {"r²SCAN": 0.188, "PBEsol": 0.194, "LAK": 0.176}, "added_as_percent_of_the_clean": {"r²SCAN": 65, "PBEsol": 69, "LAK": 58}, "agreement": "All 3 methods with a value have it raise the resistance, by 58% to 69%.", "in_r²SCAN": {"guest's_neighbours_within_1.25_times_its_shortest_bonds_A": {"Ni": [2.47, 2.47, 2.5, 2.51, 2.53, 2.53, 2.53, 2.53], "Al": [2.87, 2.87, 2.91, 2.91, 2.92, 2.93]}, "widening_over_the_clean_boundary_A": 0.03, "grains'_slide_from_the_start_A": 0.03, "largest_change_in_a_distance_under_3.5_A_from_the_start_A": 0.02, "guest's_Bader_charge_e": "left out, as the program doubted its basins"}, "notes_on_the_results": {"doubts": ["In r²SCAN and PBEsol and LAK this cell or the clean one lacks the second, refined self-consistent run, so their difference is less sure."]}}, {"guests_per_nm2": 2.49, "guests'_spacing_along_their_rows_and_between_those_A": [6.4, 6.3], "doubts": ["Some of these results are doubtful; see the notes after them."], "results": {"r²SCAN": {"specific_resistance_fOhm_m2": 0.661, "conductance_per_fOhm_m2": 0.6184, "perfect_crystal's_ballistic_conductance_per_fOhm_m2": 1.05, "percent_of_channels_reflected": 40.9, "program's_estimate_of_the_k_sum's_error_in_the_conductance_percent": 0.7}, "PBEsol": {"specific_resistance_fOhm_m2": 0.656, "conductance_per_fOhm_m2": 0.6217, "perfect_crystal's_ballistic_conductance_per_fOhm_m2": 1.05, "percent_of_channels_reflected": 40.8, "program's_estimate_of_the_k_sum's_error_in_the_conductance_percent": 0.7}, "LAK": {"specific_resistance_fOhm_m2": 0.661, "conductance_per_fOhm_m2": 0.6176, "perfect_crystal's_ballistic_conductance_per_fOhm_m2": 1.04, "percent_of_channels_reflected": 40.8, "program's_estimate_of_the_k_sum's_error_in_the_conductance_percent": 0.6}}, "clean_boundary's_specific_resistance_fOhm_m2": {"r²SCAN": 0.291, "PBEsol": 0.281, "LAK": 0.306}, "added_resistance_fOhm_m2": {"r²SCAN": 0.371, "PBEsol": 0.375, "LAK": 0.355}, "added_as_percent_of_the_clean": {"r²SCAN": 127, "PBEsol": 134, "LAK": 116}, "agreement": "All 3 methods with a value have it raise the resistance, by 116% to 134%.", "in_r²SCAN": {"guest's_neighbours_within_1.25_times_its_shortest_bonds_A": {"Ni": [2.47, 2.47, 2.48, 2.5, 2.52, 2.52, 2.53, 2.54], "Al": [2.87, 2.87, 2.91, 2.91, 2.94, 2.95]}, "widening_over_the_clean_boundary_A": 0.07, "grains'_slide_from_the_start_A": 0.12, "largest_change_in_a_distance_under_3.5_A_from_the_start_A": 0.09, "guest's_Bader_charge_e": 1.14}, "notes_on_the_results": {"doubts": ["In r²SCAN and PBEsol and LAK this cell or the clean one lacks the second, refined self-consistent run, so their difference is less sure."]}}, {"guests_per_nm2": 4.98, "guests'_spacing_along_their_rows_and_between_those_A": [4.0, 5.0], "doubts": ["Some of these results are doubtful; see the notes after them."], "results": {"r²SCAN": {"specific_resistance_fOhm_m2": 1.09, "conductance_per_fOhm_m2": 0.4897, "perfect_crystal's_ballistic_conductance_per_fOhm_m2": 1.05, "percent_of_channels_reflected": 53.2, "program's_estimate_of_the_k_sum's_error_in_the_conductance_percent": 0.7}, "PBEsol": {"specific_resistance_fOhm_m2": 1.09, "conductance_per_fOhm_m2": 0.4907, "perfect_crystal's_ballistic_conductance_per_fOhm_m2": 1.05, "percent_of_channels_reflected": 53.3, "program's_estimate_of_the_k_sum's_error_in_the_conductance_percent": 0.7}, "LAK": {"specific_resistance_fOhm_m2": 1.08, "conductance_per_fOhm_m2": 0.4917, "perfect_crystal's_ballistic_conductance_per_fOhm_m2": 1.04, "percent_of_channels_reflected": 52.9, "program's_estimate_of_the_k_sum's_error_in_the_conductance_percent": 0.7}}, "clean_boundary's_specific_resistance_fOhm_m2": {"r²SCAN": 0.291, "PBEsol": 0.281, "LAK": 0.306}, "added_resistance_fOhm_m2": {"r²SCAN": 0.795, "PBEsol": 0.805, "LAK": 0.77}, "added_as_percent_of_the_clean": {"r²SCAN": 274, "PBEsol": 287, "LAK": 252}, "agreement": "All 3 methods with a value have it raise the resistance, by 252% to 287%.", "in_r²SCAN": {"guest's_neighbours_within_1.25_times_its_shortest_bonds_A": {"Ni": [2.47, 2.47, 2.47, 2.49, 2.52, 2.52, 2.55, 2.56], "Al": [2.87, 2.87, 2.91, 2.91, 2.98, 2.98]}, "widening_over_the_clean_boundary_A": 0.12, "grains'_slide_from_the_start_A": 0.13, "largest_change_in_a_distance_under_3.5_A_from_the_start_A": 0.1, "guest's_Bader_charge_e": "left out, as the program doubted its basins"}, "notes_on_the_results": {"doubts": ["In r²SCAN and PBEsol and LAK this cell or the clean one lacks the second, refined self-consistent run, so their difference is less sure."]}}], "the_boundary": {"about": "In r²SCAN, for the clean boundary in the periodic bicrystal. A bond joins unlike atoms within 3.1 Å. An atom is disturbed if its neighbours lie, as a root mean square, over a tenth of the shortest bond from their places in either grain.", "lattice_constants_A": [2.864, 2.864, 2.864], "energy_J_m2": 0.427, "excess_volume_A3_per_A2": 0.12, "repeat's_area_A2": 20.1, "the_boundary's_plane_is": "a mirror", "disturbed_atoms_per_nm2": 29.9, "net_bonds_missing_per_nm2": 10.0, "shortest_distances_A": {"bicrystal": {"Al–Al": 2.61, "Al–Ni": 2.43, "Ni–Ni": 2.52}, "bulk": {"Al–Al": 2.86, "Al–Ni": 2.48, "Ni–Ni": 2.86}}}, "structure_at_4.98_guests_per_nm2": {"guest's_place_among_the_atoms_between_counted_from_0": 13, "repeat_in_the_plane_A": [[4.05, 0.0, 0.0], [0.0, 4.9602, 0.0]], "lower_crystal": {"fills_the_heights_below_A": 2.955, "vectors_A": [[4.05, 0.0, 0.0], [0.0, 4.9602, 0.0], [-2.025, 1.6534, 1.1691]], "atoms_A": [["Ni", 3.037, 0.064, 4.709], ["Al", 3.037, 0.89, 7.047]]}, "atoms_between_A": [["Al", 1.012, 0.893, 3.537], ["Ni", 1.012, 3.371, 3.543], ["Al", 3.037, 2.559, 4.707], ["Ni", 3.037, 0.082, 4.701], ["Al", 1.012, 4.201, 5.877], ["Ni", 1.012, 1.725, 5.864], ["Al", 3.038, 0.901, 7.045], ["Ni", 3.037, 3.383, 7.039], ["Al", 1.012, 2.562, 8.226], ["Ni", 1.013, 0.087, 8.228], ["Ni", 3.038, 1.662, 9.407], ["Al", 3.038, 4.146, 9.402], ["Ni", 1.013, 3.346, 10.658], ["Ta", 1.013, 0.857, 10.668], ["Al", 3.038, 2.567, 11.761], ["Ni", 3.038, 0.078, 11.842], ["Al", 1.013, 4.088, 13.097], ["Ni", 1.013, 1.623, 13.104], ["Ni", 3.038, 4.927, 14.342], ["Al", 3.038, 2.415, 14.395], ["Ni", 1.013, 3.228, 15.449], ["Al", 1.013, 0.743, 15.482], ["Al", 3.038, 4.059, 16.655], ["Ni", 3.038, 1.562, 16.661], ["Al", 1.013, 2.407, 17.819], ["Ni", 1.012, 4.883, 17.823], ["Ni", 3.038, 3.228, 18.988], ["Al", 3.037, 0.751, 18.997], ["Al", 1.012, 4.066, 20.161], ["Ni", 1.012, 1.589, 20.172], ["Al", 3.037, 2.416, 21.33], ["Ni", 3.037, 4.899, 21.341], ["Al", 1.012, 0.759, 22.504], ["Ni", 1.012, 3.237, 22.497]], "upper_crystal": {"fills_the_heights_above_A": 23.087, "vectors_A": [[-4.05, 0.0, 0.0], [0.0, -4.9602, 0.0], [2.025, -1.6534, 1.1691]], "atoms_A": [["Ni", 1.012, 4.892, 17.826], ["Al", 1.012, 4.065, 20.165]]}}, "run_times": ["r²SCAN relaxation between two leads, in our DFT code (58 atoms): 12 s on one H200.", "r²SCAN relaxation of a bicrystal and its third vector, in our DFT code, 2 runs (88 to 176 atoms): 45 to 114 s each on 32 vCPUs (AMD EPYC, Intel Xeon).", "r²SCAN relaxation of a bicrystal and its third vector, in our DFT code, 2 runs (88 to 176 atoms): 11 s each on one H200.", "r²SCAN relaxation between two leads, in our DFT code, 2 runs (116 to 232 atoms): 17 to 22 s each on one H100.", "r²SCAN transmission in our DFT code, 4 runs (86 to 344 atoms): 40 to 415 s each on one H100.", "PBEsol transmission in our DFT code, 3 runs (86 to 344 atoms): 52 to 281 s each on one H100.", "LAK transmission in our DFT code, 3 runs (86 to 344 atoms): 62 to 457 s each on one H100.", "PBEsol transmission in our DFT code (86 atoms): 1,078 s on 32 vCPUs (Intel Xeon).", "LAK transmission in our DFT code (86 atoms): 248 s on 32 vCPUs (AMD EPYC).", "r²SCAN relaxation of a bicrystal and its third vector, in our DFT code, 2 runs (44 atoms): 21 to 38 s each on 16 vCPUs (AMD EPYC).", "r²SCAN relaxation between two leads, in our DFT code (58 atoms): 36 s on 32 vCPUs (AMD EPYC)."]}